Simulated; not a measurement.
{"formula": "C8H8Cl2CuN4O8", "space_group": "C2/c", "property": "band gap and magnetic moments under pressure", "method": {"name": "r²SCAN+rVV10, from cells of slightly less and more volume with the shape and atoms relaxed, at 0 K", "program": "dft", "known_error": "In our tests of r²SCAN on nine mostly stiff crystals without moments, the gap's dE/d ln V was on average 1.0 eV from the measured one and its dE/dP 7 meV per GPa, though a soft crystal's error per GPa can be many times that, and those tests say nothing of a magnet's slopes."}, "notes": ["Its molecules, chains or layers are only weakly bound to one another, so the modulus, and any slope per GPa, is rough.", "The remaining notes are on the crystal's structure and ground state.", "Without a U, the gap in r²SCAN+rVV10 of a compound with moments on an open d shell can be several times too narrow.", "r²SCAN+rVV10 can choose the wrong magnetic order, or give one to a crystal that really has none."], "caution": "Some of these results are doubtful; see the notes after them.", "values": {"gap_slope_with_pressure_meV_per_GPa": -5.0, "gap_slope_with_log_volume_eV": 0.12, "least_direct_gap_slope_with_log_volume_eV": null, "log_moment_slope_with_log_volume": null, "hydrostatic_bulk_modulus_GPa": 23.4}, "structure": {"cell": {"a": 13.728, "b": 9.62, "c": 9.766, "beta": 97.97}, "sites": [["Cu", "4e", 0, 0.2501, 0.25], ["C", "8f", 0.0728, 0.0117, 0.4225], ["C", "8f", 0.0764, 0.0858, 0.0276], ["C", "8f", 0.0773, 0.4803, 0.4324], ["C", "8f", 0.0793, 0.4209, 0.0361], ["O", "8f", 0.1571, 0.2274, 0.615], ["O", "8f", 0.1735, 0.2601, 0.2942], ["O", "8f", 0.2061, 0.2452, 0.8567], ["O", "8f", 0.2258, 0.4377, 0.7127], ["N", "8f", 0.0021, 0.4009, 0.1033], ["N", "8f", 0.0036, 0.0981, 0.1045], ["H", "8f", 0.1328, 0.0199, 0.3618], ["H", "8f", 0.1397, 0.1528, 0.0489], ["H", "8f", 0.1403, 0.4646, 0.3791], ["H", "8f", 0.1452, 0.3612, 0.0661], ["Cl", "8f", 0.2272, 0.2873, 0.7216]], "relaxed_in": "r²SCAN+rVV10", "starting_structure": "a measured one, of the deuterated compound, from the Crystallography Open Database"}, "ground_state": {"method": "r²SCAN+rVV10", "program": "dft", "energy_above_hull_meV_per_atom": 748, "band_gap_eV": 1.69, "magnetic_order": "antiferromagnetic"}, "notes_on_the_results": {"notes": ["With 2% less and more volume (steps of 0.02 in ln V), and the shape and atoms relaxed, in the same magnetic order, the pressure changes by +0.48 and −0.45 GPa, which is a bulk modulus of 23.4 GPa. Each 1% of volume changes a by 0.71%, b by 0.15% and c by 0.05%, and the angles too.", "The r²SCAN+rVV10 gap changes by −4 meV when squeezed and by +1 meV when stretched, so dE/d ln V is 0.12 eV and dE/dP is −5.0 meV per GPa. The two sides differ, so that slope is rough.", "The least direct gap is given no slope, since the cell folds the bands of a smaller one.", "The moments are too weak for a slope, at 0.039 μB per atom. From the squeezed cell to the stretched one, the integral of the spin density's size is 0.039, 0.039 and 0.039 μB per atom.", "A slope of under 1 eV in the volume is within the method's error, so even its sign is unsure."]}, "run_times": {"this_property": ["r²SCAN+rVV10 relaxation in a fixed cell, 9 runs (62 atoms, 72 k-points, spin-polarised): from 1.9 min (4 steps) to 4.3 min (7 steps) on 16 vCPUs (AMD EPYC), summing to 26 min.", "r²SCAN+rVV10 single point with band energies, 3 runs (62 atoms, 72 k-points, spin-polarised): from 71 s to 93 s (both of those: bands at 28 k-points) on 16 vCPUs (AMD EPYC), summing to 4.0 min.", "Together these used 8.0 vCPU-hours."]}}